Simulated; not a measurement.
{"formula": "Rb3Ca2NpS6", "space_group": "C2/m", "property": "Mössbauer parameters", "of": {"nucleus": "237Np"}, "method": {"name": "r²SCAN+rVV10", "program": "dft", "known_error": "In our tests its isomer shifts missed 6 measured ones by 6 mm/s on average, of a range of 92."}, "notes": ["The parameters are for atoms at rest. They are calculated with harder PAW data than usual. Velocities are for the γ ray of 59.54 keV. The coupling is eQVzz, for the ground level's tabulated quadrupole moment Q of +3886 mb (Stone, IAEA, INDC(NDS)-0833, 2021).", "The isomer shift is against NpAl₂, from the density at the nucleus by a straight line that is fitted to the measured shifts of 6 sites. So few sites, of which only one is in a metal, make the known error itself unsure. The one of Np(VI) was missed by 16 mm/s when it was left out of the fit. We haven't compared this nucleus's calculated couplings with measured ones.", "Spin–orbit coupling is left out, which can move the gradients at and beside Np. In our tests it moved some heavy elements' by next to nothing, and Bi's in Bi₂Se₃ by over half.", "The gradients are those of the magnetic state, whose order, uneven filling of the orbitals or slight distortion can give a site a gradient or an asymmetry that the structure's symmetry forbids.", "The remaining notes are on the crystal's structure and ground state.", "A partly filled 5f shell has several states in r²SCAN, and a calculation can end in one that is up to 0.1 eV per atom above the lowest, with another gap and another ranking of the magnetic orders.", "The ground state's moments on neptunium are the spins alone, without the orbital moments that spin–orbit coupling brings. The real moments on neptunium, and their order, may be quite different, or they may vanish.", "r²SCAN puts the filled 5f levels of neptunium too high and the empty ones too low, so the real gap may be much wider than r²SCAN's.", "r²SCAN+rVV10 can choose the wrong magnetic order, or give one to a crystal that really has none."], "caution": "The crystal's structure or ground state is in some doubt; see the notes after the results.", "structure": {"cell": {"a": 7.109, "b": 12.22, "c": 7.913, "beta": 107.11}, "sites": [["Rb", "2a", 0, 0, 0], ["Rb", "4g", 0, 0.3264, 0], ["Ca", "4h", 0, 0.166, 0.5], ["Np", "2d", 0, 0.5, 0.5], ["S", "4i", 0.254, 0, 0.695], ["S", "8j", 0.2208, 0.3449, 0.693]], "relaxed_in": "r²SCAN+rVV10", "starting_structure": "a calculated one from the Alexandria database"}, "values": {"sites": {"Np": {"isomer_shift_mm_per_s": -20, "quadrupole_coupling_mm_per_s": null}}}, "ground_state": {"method": "r²SCAN+rVV10", "program": "dft", "energy_above_hull_meV_per_atom": 18, "magnetic_order": "ferromagnetic", "kind_of_order_is_decided_in_this_method": false}, "notes_on_the_results": {"notes": ["At Np the calculation gives a quadrupole coupling eQVzz of +12.64 mm/s, from Vzz = +6.46 at 50° to its shortest bond (to S) and η = 0.77, with Vzz in 10²¹ V/m².", "No quadrupole coupling is given as a value, since the f shell may be partly filled, and this calculation can't be relied on for which of its orbitals are filled.", "No hyperfine field is given, since at Np it usually comes mostly from the 5f electrons' orbital moment, which needs spin–orbit coupling.", "The remaining notes are on the crystal's structure and ground state.", "The magnetic order is undecided, since the lowest states are too close to rank with confidence.", "The magnetic order is in doubt, since the runs that ranked the orders may have filled the orbitals differently."]}, "run_times": {"this_property": ["r²SCAN+rVV10 single point with electric field gradients (12 atoms, 135 k-points, spin-polarised, 800 eV cutoff): 3.2 min on 16 vCPUs (Intel Xeon)."]}}